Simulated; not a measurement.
{"formula": "PdSnAs", "space_group": "P2_1/c", "property": "Mössbauer parameters", "of": {"nucleus": "119Sn"}, "method": {"name": "r²SCAN", "program": "dft", "known_error": "In our tests its isomer shifts missed 27 measured ones by 0.12 mm/s on average, and its splittings were typically a quarter off, and too large for tin(II)."}, "notes": ["The parameters are for atoms at rest. Velocities are for the γ ray of 23.87 keV. The splitting has the sign of eQVzz, for the excited level's tabulated quadrupole moment Q of −132 mb (Stone, IAEA, INDC(NDS)-0833, 2021).", "The isomer shift is against CaSnO₃ or SnO₂, from the density at the nucleus by a straight line that is fitted to the measured shifts of 27 sites. How well it ranks similar crystals hasn't been tested.", "Spin–orbit coupling is left out, which can move the gradients at and beside Sn. In our tests it moved some heavy elements' by next to nothing, and Bi's in Bi₂Se₃ by over half.", "Where the asymmetry is near 1, the signs and Vzz's axis say little."], "values": {"sites": {"Sn": {"isomer_shift_mm_per_s": 2.22, "quadrupole_splitting_mm_per_s": 1.02, "Vzz_1e21_V_per_m2": 10.7, "asymmetry": 0.98}}}, "structure": {"cell": {"a": 6.652, "b": 6.51, "c": 6.594, "beta": 120.56}, "sites": [["Pd", "4e", 0.2217, 0.0108, 0.4994], ["Sn", "4e", 0.3377, 0.6344, 0.6881], ["As", "4e", 0.1583, 0.1321, 0.826]], "relaxed_in": "r²SCAN", "starting_structure": "a calculated one from the Alexandria database"}, "ground_state": {"method": "r²SCAN", "program": "dft", "energy_above_hull_meV_per_atom": 13, "magnetic_order": "none"}, "notes_on_the_results": {"notes": ["At Sn the asymmetry is so near 1 that the quadrupole splitting and Vzz have no sign.", "By Löwdin's projections, Sn's valence shell holds 1.52 s and 2.37 p electrons, of which the p orbital along the axis of Vzz holds 0.89 electrons, and the two across it 0.74 each on average. These counts move charge from anions to cations, so they compare only between sites with like neighbours, and to about 0.03 electron. In our tests an imbalance of under 0.2 electron followed the gradient poorly. In a few test crystals an s electron was worth about +3.6 mm/s of shift, and a p electron −0.4."]}, "run_times": {"this_property": ["r²SCAN single point with electric field gradients, 2 runs (12 atoms): 18 s (420 k-points) and 27 s (768 k-points) on 16 vCPUs (AMD EPYC).", "r²SCAN single point (12 atoms, 420 k-points): 29 s on 16 vCPUs (AMD EPYC).", "Together these used 20 vCPU-minutes."]}}